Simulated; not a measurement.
{"formula": "Cs2NaErF6", "space_group": "Fm-3m", "property": "lattice thermal conductivity", "of": {"temperature_K": 300}, "method": {"name": "the phonons' Boltzmann equation with three-phonon, four-phonon and isotope scattering, and wave-like tunnelling between branches, on forces from r²SCAN", "program": "Our DFT code, phono3py 4.13 and FourPhonon 1.3, with our own scripts for the force constants", "known_error": "In our test of r²SCAN near 300 K on 7 crystals with such strongly damped phonons, it was typically a factor of 1.4 from the measured value, and mostly too low."}, "notes": ["The crystal is taken as perfectly ordered, and any mixing of its elements on one kind of site, as in a solid solution, would usually lower the conductivity, and greatly if their masses differ widely.", "The conductivity is a mean over directions, for the perfect lattice as it is at 0 K, whether or not that survives to this temperature.", "The force constants were fitted to the forces in 52 randomly displaced supercells, with Born charges found by perturbation theory in our DFT code with r²SCAN.", "The strongest bonds set the cubic forces' share, which says little of a loosely held atom.", "The carriers' medians are weighted by the heat that each mode carries, and that of the free path needn't be the product of the other two. These medians follow whichever modes still carry the heat, so more scattering can raise them.", "Branches are counted from the lowest at each wavevector.", "The phonons' mesh has 729 wavevectors, and a listed mode's share of the heat is that of all its equivalent wavevectors together. The modes nearest Γ also stand for the longer waves that the mesh misses, so their shares, and those of the lowest frequencies, depend on the mesh.", "Tunnelling between branches is in the conductivity, and is left out of the shares of the heat and of the medians.", "The 4f levels of Er, which scatter phonons and hold heat in a real crystal, are left out.", "Wavevectors q are in the reciprocal axes of the conventional cell.", "Our tests of these vibrations against measurement had no crystal with a partly filled 4f shell in the core.", "The remaining notes are on the crystal's structure and ground state.", "Er is calculated as trivalent, with its 4f electrons held in the core, so their moment and levels are left out. Its PAW file is pslibrary's, regenerated with an added f projector that was set by agreement with VASP.", "The gap in r²SCAN is usually too narrow, but the 4f levels that are left out, above all Pr's and Tb's, can really lie inside a wide gap, and make the real one narrower still."], "caution": "Some of these results are doubtful; see the notes after them.", "structure": {"cell": {"a": 8.986}, "sites": [["Cs", "8c", 0.25, 0.25, 0.25], ["Na", "4a", 0, 0, 0], ["Er", "4b", 0.5, 0.5, 0.5], ["F", "24e", 0.2608, 0, 0]], "relaxed_in": "r²SCAN", "starting_structure": "a calculated one from the Materials Project"}, "values": {"conductivity_W_per_m_K": 1.1, "isotopically_pure_conductivity_W_per_m_K": 1.1, "conductivity_in_100_nm_grains_W_per_m_K": 0.91, "frequency_below_which_heat_is_carried_in_100_nm_grains_cm-1": {"50%": 40, "90%": 115}, "percent_of_heat_by_the_lowest_three_branches_in_100_nm_grains": 79, "lattice_thermal_diffusivity_mm2_per_s": 0.52, "isochoric_heat_capacity_MJ_per_m3_K": 2.09, "heat_carriers": {"median_free_path_nm": 17, "median_speed_km_per_s": 1.8, "median_lifetime_ps": 7.4, "percent_of_heat_capacity_that_carries_half_the_heat": 0.73}, "frequency_below_which_heat_is_carried_cm-1": {"50%": 35, "90%": 100}, "percent_of_heat_by_frequency_cm-1": {"0 to 20": 17, "20 to 40": 42, "40 to 60": 22, "60 to 80": 5, "80 to 100": 3, "100 to 120": 2, "120 to 140": 1, "140 to 160": 0, "160 to 180": 1, "over 180": 5}, "percent_of_heat_by_branch": {"1": 24, "2": 26, "3": 33, "4": 1, "5": 1, "6": 1, "7 to 30": 13}, "modes_that_carry_the_most_heat": [{"branch": 3, "at": "q = (1/9, 1/9, 1/9)", "equivalent_wavevectors": 8, "frequency_cm-1": 25, "speed_km_per_s": 3.4, "lifetime_ps": 18, "percent_of_heat": 10.7}, {"branch": 1, "at": "q = (2/9, 0, 0)", "equivalent_wavevectors": 6, "frequency_cm-1": 17, "speed_km_per_s": 2.0, "lifetime_ps": 39, "percent_of_heat": 5.5}, {"branch": 2, "at": "q = (2/9, 0, 0)", "equivalent_wavevectors": 6, "frequency_cm-1": 17, "speed_km_per_s": 2.0, "lifetime_ps": 39, "percent_of_heat": 5.5}, {"branch": 3, "at": "q = (1/3, 1/9, 1/9)", "equivalent_wavevectors": 24, "frequency_cm-1": 45, "speed_km_per_s": 2.9, "lifetime_ps": 6.0, "percent_of_heat": 5.3}, {"branch": 3, "at": "q = (2/9, 0, 0)", "equivalent_wavevectors": 6, "frequency_cm-1": 28, "speed_km_per_s": 3.3, "lifetime_ps": 14, "percent_of_heat": 5.2}, {"branch": 3, "at": "q = (2/9, 2/9, 0)", "equivalent_wavevectors": 12, "frequency_cm-1": 40, "speed_km_per_s": 3.1, "lifetime_ps": 7.8, "percent_of_heat": 4.3}, {"branch": 1, "at": "q = (1/3, 1/9, 1/9)", "equivalent_wavevectors": 24, "frequency_cm-1": 27, "speed_km_per_s": 1.8, "lifetime_ps": 9.7, "percent_of_heat": 3.5}, {"branch": 2, "at": "q = (1/3, 1/9, 1/9)", "equivalent_wavevectors": 24, "frequency_cm-1": 27, "speed_km_per_s": 1.8, "lifetime_ps": 9.4, "percent_of_heat": 3.3}], "heat_capacity_weighted_anharmonic_linewidth_percent_of_frequency": 6.0, "cubic_forces_at_classical_thermal_displacements_percent_of_harmonic": 26, "four_phonon_percent_of_heat_carrying_phonons_scattering": 14, "tunnelling_percent_of_conductivity": 18}, "ground_state": {"method": "r²SCAN", "program": "our DFT code", "energy_above_hull_meV_per_atom": 0, "magnetic_order_without_4f_moments": "none"}, "notes_on_the_results": {"notes": ["The conductivity would be 16% higher without four-phonon scattering, and 1% lower in the relaxation-time approximation.", "Our own correction for the longest sound waves, which phono3py's mesh samples poorly, gives 13% of the conductivity.", "The grains' walls are taken to scatter every phonon. The conductivity in grains includes 0.19 W/(m K) of tunnelling, which was calculated again with the walls' scattering added to the modes' widths.", "Tunnelling isn't calculated again for the mean values without four-phonon scattering and with one isotope of each element, but is held at 0.19 W/(m K).", "By the fitted force constants, the lowest optical mode at Γ is 73 cm⁻¹, with 100% of its kinetic energy on Cs; and the lowest mode of the waves that double the cell, at L, is 47 cm⁻¹, moving the atoms mostly across the wavevector, with 59% of its kinetic energy on Cs, 28% on Er and 13% on F. A mode can be low because its atoms are heavy, so these shares needn't show which atom is held most loosely.", "At 300 K its phonons are strongly damped. Heat then also shifts their frequencies, which is left out, and can change the value by a third or more.", "A separate calculation of its harmonic spectrum, by frozen waves, found no imaginary mode at its own wavevectors."]}, "run_times": {"this_property": ["Drawing of randomly displaced supercells: 1 s on 4 vCPUs (Intel Xeon).", "Our DFT code, r²SCAN single point, 46 runs: from 10 s (30 atoms, 4 k-points) to 29 s (40 atoms, 2×2×2 k-mesh) on 4 vCPUs (AMD EPYC), summing to 14 min.", "Our DFT code, r²SCAN single point, 10 runs (50 atoms): from 8 s to 12 s (both of those: 12 k-points) on 16 vCPUs (AMD EPYC), summing to 98 s.", "Our DFT code, r²SCAN DFPT permittivity and Born charges with their ground state (10 atoms, 4×4×4 k-mesh): 29 s on 4 vCPUs (AMD EPYC).", "phono3py and FourPhonon, phonon Boltzmann transport with three-phonon scattering and randomly sampled four-phonon processes, after a fit of force constants to given forces (10 atoms, 729 three-phonon q-points): 49 s on 16 vCPUs (AMD EPYC).", "Together these used 98 vCPU-minutes."]}}